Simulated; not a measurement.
{"formula": "Sc2Co3Ga4", "space_group": "Fmmm", "property": "altermagnetism and spin splitting", "method": {"name": "r²SCAN", "program": "dft", "known_error": "Its classing of a given order agreed with a second analysis for all 137 antiferromagnets in our tests, so it is as sure as the calculated order and structure."}, "notes": ["The remaining notes are on the crystal's structure and ground state.", "r²SCAN puts the magnetic metals Cr, Fe and Co too low in energy beside many of their compounds, so one that has been made can seem unstable, most of all where that element is among its competing phases.", "r²SCAN can give a metal moments that are too large, or that the real one lacks, and can choose the wrong order."], "structure": {"cell": {"a": 5.076, "b": 8.535, "c": 12.407}, "sites": [["Sc", "8i", 0, 0, 0.3789], ["Co", "4a", 0, 0, 0], ["Co", "8e", 0.25, 0.25, 0], ["Ga", "16m", 0, 0.1635, 0.1677]], "relaxed_in": "r²SCAN", "starting_structure": "a calculated one from the Alexandria database"}, "values": {"is_altermagnet": false, "largest_spin_moment_within_a_sphere_μB": 1.68}, "ground_state": {"method": "r²SCAN", "program": "dft", "energy_above_hull_meV_per_atom": 78, "magnetic_order": "antiferromagnetic"}, "notes_on_the_results": {"notes": ["In the calculated order, spins are parallel out to 5.08 Å, and opposed in all of the Co2–Co2 pairs at 6.20 Å and in none of the Co1–Co2 pairs at 6.53 Å. An element's sites are numbered as they come in the structure. The real crystal's pattern can be another.", "It isn't an altermagnet, since a translation takes one spin's atoms to the other's, which makes the two spins' bands the same at every k-point. None of the orders that were searched is one."]}}